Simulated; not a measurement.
{"formula": "LaMg2PtSi", "space_group": "I4mm", "property": "Bader charges", "method": {"name": "r²SCAN, with Bader's analysis of the density", "program": "our DFT code", "known_error": "In our tests on over 100 crystals, our DFT code's and VASP's mean charges of an element differed by 0.01 e in the median, and by about 0.3 e at most, in perchlorates, where our DFT code's match a calculation with all the electrons."}, "notes": ["A Bader charge is not an oxidation state: in a salt it's usually smaller, and in an alloy it also counts how the atoms share the space.", "Our own script averages the atoms' charges, and gives any maximum of the density on a bond between two like atoms of a non-metal or metalloid to those atoms.", "Electrons between the atoms, as in an electride, count as an atom's unless the density has a maximum there.", "The values leave out spin–orbit coupling."], "structure": {"cell": {"a": 4.305, "c": 11.627}, "sites": [["La", "2a", 0, 0, 0], ["Mg", "4b", 0, 0.5, 0.2426], ["Pt", "2a", 0, 0, 0.3825], ["Si", "2a", 0, 0, 0.5906]], "relaxed_in": "r²SCAN", "starting_structure": "a calculated one from the Open Quantum Materials Database"}, "values": {"mean_charges_e": {"La": 1.58, "Mg": 1.5, "Pt": -2.74, "Si": -1.83}, "mean_basin_volumes_Å3": {"La": 23.0, "Mg": 6.8, "Pt": 38.8, "Si": 32.4}}, "ground_state": {"method": "r²SCAN", "program": "our DFT code", "energy_above_hull_meV_per_atom": 21, "magnetic_order": "none"}, "run_times": {"this_property": ["Our DFT code, r²SCAN single point with Bader charges (5 atoms, 864 k-points): 16 s on 4 vCPUs (AMD EPYC)."]}}